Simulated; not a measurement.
{"formula": "Ti3PdC", "space_group": "Imma", "property": "plasma frequency and Fermi velocity", "method": {"name": "r²SCAN", "program": "The DFT code and BoltzTraP2 26.3.1", "known_error": "In our tests on 28 metals, its plasma frequencies missed the measured ones by 13% in the median and were mostly too high, most of all in the magnets Fe and FeSn, at 1.7 and 2.6 times the measured."}, "notes": ["BoltzTraP2 interpolated the bands from 216 irreducible k-points. The sums over the Fermi surface are at 300 K, without spin–orbit coupling. The plasma frequency is Drude's, unscreened. All electrons are taken to have one mean free path λ, which isn't calculated. Correlations that make electrons heavier are left out."], "values": {"plasma_frequency_eV": 2.72, "rms_fermi_velocity_1e5_m_per_s": 3.1, "resistivity_times_mean_free_path_1e-16_ohm_m2": 22.3, "lowest_plasma_frequency_eV": 2.48, "highest_plasma_frequency_eV": 2.84, "resistivity_times_mean_free_path_along_best_axis_1e-16_ohm_m2": 20.3, "resistivity_times_mean_free_path_along_worst_axis_1e-16_ohm_m2": 27.5}, "structure": {"cell": {"a": 5.925, "b": 8.234, "c": 5.827}, "sites": [["Ti", "4e", 0, 0.25, 0.0814], ["Ti", "8g", 0.25, 0.5427, 0.25], ["Pd", "4e", 0, 0.25, 0.5079], ["C", "4a", 0, 0, 0]], "relaxed_in": "r²SCAN", "starting_structure": "a calculated one from the Open Quantum Materials Database"}, "ground_state": {"method": "r²SCAN", "program": "dft", "energy_above_hull_meV_per_atom": 0, "magnetic_order": "none"}, "notes_on_the_results": {"notes": ["The plasma frequency is 2.84 eV along c, 2.82 along b and 2.48 along a, with a root mean square of 2.72. On their own k-mesh, these sums have 0.42 states per eV and atom at the Fermi level.", "The resistivity times λ is 20.3 × 10⁻¹⁶ Ω m² along c, 20.4 along b and 27.5 along a, with a harmonic mean of 22.3."]}, "run_times": {"this_property": ["r²SCAN single point with band energies (10 atoms, 300 k-points, bands at 95 k-points): 21 s on 4 vCPUs (Intel Xeon).", "r²SCAN single point with band energies, 2 runs (10 atoms, 300 k-points): 6 s (bands at 216 k-points) and 8 s (bands at 320 k-points) on 16 vCPUs (AMD EPYC).", "BoltzTraP2, band interpolation and Boltzmann transport, 2 runs (10 atoms, 8 bands): 4 s (95 irreducible k-points) and 4 s (216 irreducible k-points) on 4 vCPUs (AMD EPYC).", "Together these used 5.7 vCPU-minutes."]}}